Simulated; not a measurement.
{"material": "amorphous SiO₂/largely crystalline HfO₂ with an oxide layer of 75% B and 25% Ti", "family": "dipole layers between amorphous silica and largely crystalline hafnia", "design": {"dopant": "B", "codopant": "Ti", "share": 25}, "added_cations_1e14_per_cm2": {"B": 5.44, "Ti": 1.81}, "method": "Learned potentials made this structure. NEP89 quenched the two films, and PET-MAD relaxed them, and then, with every mass set to 25 u, melted the middle of the stack at 5000 K, held it at 3200 K for 4.5 ps, cooled it to 1400 K in 9 ps and then to 100 K, and relaxed it. r²SCAN at 500 eV (PAW, Γ point, dipole correction) then relaxed it for up to 12 steps, towards 0.12 eV/Å. Atoms tagged 0 stayed where the potentials put them, and those tagged 2 moved as one body. The undoped stacks' and crystalline oxides' values were calculated beforehand in the DFT code, with the same PAW files. A threshold shift is the vacuum step of a blank, which is the same stack with a layer of HfO₂, less this stack's.", "check_against_measurements": "This method missed its check: for six elements, differences between mean shifts were 0.32 V off, where 0.25 was allowed and predicting no change gives 0.44. That supports a large change's direction, and not its size. The other quantities are unchecked. No measured shift was compared for B. Measured with Ti alone, in other stacks: about +0.25 V for 1 nm of its oxide (Maeng et al., Applied Physics Letters 96, 082905, 2010).", "limits": "There is no silicon channel, gate metal or fixed charge, and the layer was put at the interface by hand. The potentials have no explicit long-range electrostatics. PET-MAD's energies favour large dipoles more than r²SCAN's do, so it probably exaggerates differences between layers. The slab's free faces can set its gap. The melt's height is fixed by an assumed volume for each oxide, which the added thickness mostly repeats.", "note": "This is one small glass. Its step scatters from glass to glass by 0.6 to 1.2 V, depending on the layer, so only the mean of many is a prediction. A state's shares are as the DFT code divides it among the atoms, and another division would give other shares.", "zero_of_the_shifts": "The blank only adds HfO₂ to HfO₂, which should shift nothing, yet its vacuum step lies 0.26 ± 0.05 V from that of the stack with no layer, for an unknown cause. So the zero of these shifts is unsure by about that much, and those from the blank were mostly more negative than the measured ones. This layer's mean shift is negative from the blank and positive from the stack with no layer, so the calculation doesn't show which way it moves a threshold.", "threshold_shift_of_all_cells_V": {"mean": -0.088, "standard_error": 0.072, "cells": 128, "mean_from_the_stack_with_no_layer": 0.177}, "r2SCAN": {"vacuum_step_hafnia_less_silica_eV": -1.905, "slab_gap_eV": 3.376, "highest_filled_state_shares": {"O": 0.95, "Si": 0.01, "Hf": 0.02, "Ti": 0.01, "B": 0.01}, "lowest_empty_state_shares": {"O": 0.19, "Si": 0.0, "Hf": 0.04, "Ti": 0.78, "B": 0.0}, "threshold_shift_V": 0.317, "largest_force_left_eV_per_angstrom": 0.066, "dopants": {"B": {"effective_coordination_number": 2.99, "oxygen_bond_angstrom": 1.369, "share_of_its_oxygens_on_Si": 0.47, "share_of_its_oxygens_on_Hf": 0.41}, "Ti": {"effective_coordination_number": 4.56, "oxygen_bond_angstrom": 1.884, "share_of_its_oxygens_on_Si": 0.1, "share_of_its_oxygens_on_Hf": 0.8}}, "Si_O_Si_bridges": 42, "oxygens_on_one_Si": 12, "O_O_bonds": 0}, "structure_from_the_learned_potentials": {"cell_angstrom": [10.5, 10.5, 29.0], "elements": "O Si O O Si O O O O O O O Si Si O O Si Si O O Si O O O O O O Si Si O Si Si O Si Si Si O Si O O O Si Si O O O O O Si Si O O Si Si O O O O O O Si O O O O Si O O O O Si O O O O Hf O O Hf O O O O O O O Hf O O O O O O Hf O O O O Hf O O O Hf Hf O O Hf Hf O O O O O O O O Hf O Hf O Hf Hf O Hf O Hf O Hf O Hf Hf O Hf O O Hf O Hf Hf O O Hf O Hf O Ti B B B Ti O B O O O O O B O B O O O O O", "tags": "111010100010011100000100100111111011000101011111000100100001010010110010122222112211112221212122112212111122211111121222122221212111212122211211111111111111111111111", "positions_angstrom": [[0.299, 4.792, 16.183], [0.866, 2.713, 13.43], [0.027, 1.897, 9.822], [10.174, 3.996, 5.362], [5.088, 2.77, 11.389], [6.128, 1.006, 5.84], [5.766, 1.635, 10.431], [4.032, 7.667, 8.463], [0.287, 7.834, 7.678], [8.171, 8.088, 8.027], [6.048, 0.138, 14.021], [9.475, 1.37, 5.753], [5.433, 10.312, 6.734], [3.029, 3.842, 9.54], [9.967, 8.382, 9.994], [9.547, 0.169, 11.469], [9.619, 8.668, 8.427], [2.504, 10.096, 6.995], [2.319, 4.42, 5.74], [2.261, 8.677, 6.193], [0.765, 8.012, 6.133], [6.821, 7.207, 10.017], [1.303, 0.606, 6.622], [10.314, 9.224, 5.522], [6.717, 8.932, 12.06], [5.412, 8.695, 6.416], [7.575, 3.194, 5.664], [0.761, 4.887, 11.035], [6.939, 9.332, 13.625], [4.537, 8.677, 10.64], [5.875, 7.852, 11.175], [9.16, 1.475, 10.611], [10.129, 4.394, 10.006], [4.936, 7.294, 7.159], [6.076, 5.271, 12.976], [0.572, 0.028, 11.992], [6.409, 2.52, 7.966], [6.594, 1.3, 9.027], [6.242, 6.45, 7.606], [2.315, 2.384, 9.519], [8.523, 5.543, 8.586], [0.655, 7.887, 11.012], [10.264, 0.127, 6.406], [8.097, 1.091, 9.48], [2.132, 4.999, 10.204], [2.075, 7.898, 10.26], [5.566, 6.509, 12.075], [6.439, 8.006, 14.422], [9.132, 2.937, 6.07], [0.816, 5.0, 5.994], [6.099, 10.469, 8.217], [0.928, 3.722, 12.135], [6.217, 2.586, 6.341], [9.75, 4.507, 8.459], [10.002, 3.137, 14.165], [9.269, 3.171, 7.674], [0.504, 5.069, 7.592], [4.152, 6.164, 6.282], [0.719, 6.55, 5.43], [4.376, 3.806, 10.403], [3.755, 4.588, 6.513], [4.538, 2.871, 14.74], [2.544, 9.824, 8.588], [3.454, 4.271, 8.077], [0.386, 6.38, 11.572], [7.463, 6.754, 8.599], [6.141, 3.741, 12.213], [8.584, 2.565, 11.639], [3.888, 0.28, 6.593], [4.923, 3.544, 6.014], [3.298, 8.618, 9.523], [9.679, 10.195, 7.869], [1.3, 2.346, 17.769], [2.8, 2.424, 21.618], [0.074, 2.416, 21.813], [4.204, 7.665, 22.108], [2.832, 0.667, 23.569], [8.084, 0.668, 23.57], [0.049, 0.67, 18.007], [3.996, 2.242, 12.49], [0.068, 5.912, 21.817], [8.078, 4.166, 23.584], [9.268, 4.143, 19.982], [7.603, 5.162, 13.536], [3.725, 6.029, 17.964], [0.053, 8.117, 15.493], [9.451, 4.163, 22.109], [2.828, 4.164, 23.579], [0.394, 0.661, 23.628], [8.045, 7.542, 16.121], [2.792, 5.91, 21.621], [3.904, 4.261, 19.977], [8.042, 5.91, 21.623], [8.177, 3.223, 13.442], [8.051, 2.426, 21.623], [0.075, 9.41, 21.81], [6.781, 0.892, 19.252], [5.53, 4.294, 16.343], [1.542, 2.415, 23.201], [8.081, 7.663, 23.574], [5.996, 0.774, 16.326], [5.64, 7.67, 23.638], [2.554, 5.95, 19.566], [5.183, 0.482, 18.103], [5.009, 5.117, 14.181], [3.821, 9.389, 17.916], [4.204, 4.167, 22.108], [6.793, 2.418, 23.205], [5.321, 9.415, 21.817], [1.396, 7.687, 19.889], [9.28, 0.614, 19.937], [8.833, 5.378, 17.762], [8.782, 7.648, 19.839], [1.456, 4.282, 19.335], [0.568, 6.769, 17.949], [0.39, 7.664, 23.633], [5.107, 4.436, 18.238], [5.644, 0.667, 23.631], [9.456, 7.661, 22.106], [5.637, 4.166, 23.637], [7.95, 5.776, 19.473], [4.21, 0.668, 22.105], [2.829, 7.663, 23.576], [6.788, 5.916, 23.209], [5.325, 2.419, 21.816], [8.055, 2.394, 19.539], [5.318, 5.918, 21.822], [2.617, 9.501, 19.555], [2.799, 9.414, 21.62], [10.497, 3.957, 17.925], [9.835, 6.484, 16.331], [6.768, 3.882, 19.231], [1.541, 9.411, 23.201], [1.505, 0.712, 19.582], [8.051, 9.414, 21.621], [2.643, 2.427, 19.382], [0.387, 4.162, 23.635], [9.461, 0.663, 22.103], [6.791, 9.415, 23.203], [8.87, 9.785, 17.628], [9.232, 2.344, 17.918], [1.537, 5.91, 23.205], [3.989, 0.607, 19.952], [7.992, 9.502, 19.394], [0.769, 8.944, 12.252], [9.422, 9.482, 15.72], [5.022, 4.097, 15.116], [6.393, 1.032, 15.036], [1.337, 1.59, 10.05], [4.973, 7.685, 18.184], [0.91, 9.184, 18.237], [3.606, 2.662, 13.754], [2.317, 2.883, 14.13], [0.786, 1.103, 13.164], [8.436, 9.687, 14.164], [5.673, 7.509, 16.549], [4.259, 2.421, 18.136], [0.807, 7.892, 18.648], [7.203, 2.089, 14.696], [6.741, 7.659, 15.708], [6.113, 6.271, 18.874], [3.931, 7.694, 19.976], [1.644, 0.51, 10.838], [6.18, 9.044, 18.725], [0.019, 0.352, 16.039]]}, "structure_after_r2SCAN": {"cell_angstrom": [10.5, 10.5, 29.0], "elements": "O Si O O Si O O O O O O O Si Si O O Si Si O O Si O O O O O O Si Si O Si Si O Si Si Si O Si O O O Si Si O O O O O Si Si O O Si Si O O O O O O Si O O O O Si O O O O Si O O O O Hf O O Hf O O O O O O O Hf O O O O O O Hf O O O O Hf O O O Hf Hf O O Hf Hf O O O O O O O O Hf O Hf O Hf Hf O Hf O Hf O Hf O Hf Hf O Hf O O Hf O Hf Hf O O Hf O Hf O Ti B B B Ti O B O O O O O B O B O O O O O", "tags": "111010100010011100000100100111111011000101011111000100100001010010110010122222112211112221212122112212111122211111121222122221212111212122211211111111111111111111111", "positions_angstrom": [[0.338, 4.827, 16.11], [0.852, 2.697, 13.419], [0.071, 1.885, 9.799], [10.174, 3.996, 5.362], [5.113, 2.794, 11.372], [6.128, 1.006, 5.84], [5.772, 1.637, 10.43], [4.032, 7.667, 8.463], [0.287, 7.834, 7.678], [8.171, 8.088, 8.027], [6.042, 0.173, 13.944], [9.475, 1.37, 5.753], [5.433, 10.312, 6.734], [3.057, 3.842, 9.545], [9.973, 8.37, 9.992], [9.563, 0.159, 11.426], [9.619, 8.668, 8.427], [2.504, 10.096, 6.995], [2.319, 4.42, 5.74], [2.261, 8.677, 6.193], [0.765, 8.012, 6.133], [6.828, 7.212, 10.012], [1.303, 0.606, 6.622], [10.314, 9.224, 5.522], [6.743, 8.962, 12.008], [5.412, 8.695, 6.416], [7.575, 3.194, 5.664], [0.766, 4.877, 11.034], [6.952, 9.38, 13.564], [4.541, 8.688, 10.633], [5.884, 7.871, 11.154], [9.191, 1.475, 10.575], [10.14, 4.387, 10.001], [4.936, 7.294, 7.159], [6.113, 5.288, 12.946], [0.575, 0.014, 11.982], [6.409, 2.52, 7.966], [6.594, 1.3, 9.027], [6.242, 6.45, 7.606], [2.372, 2.373, 9.555], [8.523, 5.543, 8.586], [0.659, 7.877, 11.009], [10.264, 0.127, 6.406], [8.104, 1.106, 9.463], [2.148, 4.98, 10.224], [2.083, 7.893, 10.263], [5.594, 6.532, 12.068], [6.444, 8.064, 14.37], [9.132, 2.937, 6.07], [0.816, 5.0, 5.994], [6.099, 10.469, 8.217], [0.904, 3.711, 12.134], [6.217, 2.586, 6.341], [9.75, 4.507, 8.459], [9.994, 3.117, 14.171], [9.269, 3.171, 7.674], [0.504, 5.069, 7.592], [4.152, 6.164, 6.282], [0.719, 6.55, 5.43], [4.42, 3.841, 10.386], [3.755, 4.588, 6.513], [4.514, 2.889, 14.744], [2.544, 9.824, 8.588], [3.454, 4.271, 8.077], [0.396, 6.37, 11.574], [7.463, 6.754, 8.599], [6.187, 3.762, 12.179], [8.631, 2.57, 11.611], [3.888, 0.28, 6.593], [4.923, 3.544, 6.014], [3.299, 8.619, 9.52], [9.679, 10.195, 7.869], [1.334, 2.392, 17.701], [2.83, 2.456, 21.538], [0.104, 2.447, 21.733], [4.234, 7.697, 22.028], [2.862, 0.699, 23.489], [8.114, 0.699, 23.489], [0.084, 0.719, 17.939], [4.016, 2.288, 12.474], [0.098, 5.944, 21.737], [8.108, 4.198, 23.504], [9.307, 4.176, 19.896], [7.638, 5.187, 13.518], [3.762, 6.055, 17.888], [0.075, 8.172, 15.449], [9.481, 4.194, 22.028], [2.858, 4.196, 23.498], [0.423, 0.692, 23.548], [8.064, 7.564, 16.04], [2.822, 5.942, 21.541], [3.938, 4.297, 19.898], [8.071, 5.942, 21.543], [8.196, 3.237, 13.398], [8.081, 2.458, 21.542], [0.105, 9.442, 21.729], [6.82, 0.926, 19.159], [5.607, 4.307, 16.288], [1.572, 2.447, 23.12], [8.111, 7.695, 23.494], [6.002, 0.782, 16.254], [5.67, 7.702, 23.558], [2.592, 5.983, 19.488], [5.208, 0.51, 18.033], [5.036, 5.108, 14.134], [3.844, 9.415, 17.843], [4.234, 4.198, 22.028], [6.823, 2.45, 23.125], [5.351, 9.446, 21.736], [1.423, 7.707, 19.816], [9.315, 0.649, 19.86], [8.865, 5.42, 17.677], [8.816, 7.685, 19.755], [1.491, 4.324, 19.263], [0.564, 6.809, 17.868], [0.42, 7.695, 23.553], [5.154, 4.474, 18.168], [5.674, 0.698, 23.55], [9.486, 7.693, 22.025], [5.667, 4.198, 23.557], [7.983, 5.812, 19.389], [4.24, 0.7, 22.024], [2.859, 7.695, 23.495], [6.818, 5.947, 23.128], [5.355, 2.451, 21.735], [8.088, 2.428, 19.459], [5.347, 5.95, 21.742], [2.641, 9.531, 19.476], [2.828, 9.445, 21.54], [10.526, 4.003, 17.856], [9.854, 6.507, 16.223], [6.809, 3.921, 19.158], [1.571, 9.442, 23.12], [1.548, 0.753, 19.507], [8.081, 9.445, 21.541], [2.678, 2.471, 19.297], [0.417, 4.194, 23.554], [9.491, 0.694, 22.023], [6.821, 9.447, 23.122], [8.899, 9.825, 17.55], [9.262, 2.385, 17.841], [1.567, 5.942, 23.124], [4.022, 0.631, 19.875], [8.021, 9.539, 19.309], [0.764, 8.932, 12.254], [9.454, 9.539, 15.658], [5.054, 4.099, 15.078], [6.386, 1.059, 14.964], [1.377, 1.582, 10.058], [4.994, 7.719, 18.106], [0.92, 9.22, 18.187], [3.603, 2.679, 13.736], [2.309, 2.871, 14.101], [0.763, 1.089, 13.16], [8.442, 9.749, 14.111], [5.698, 7.506, 16.479], [4.298, 2.455, 18.074], [0.816, 7.92, 18.581], [7.184, 2.122, 14.632], [6.761, 7.684, 15.638], [6.148, 6.308, 18.811], [3.966, 7.724, 19.896], [1.669, 0.501, 10.854], [6.212, 9.076, 18.64], [0.072, 0.395, 15.98]]}, "run_times": ["melt and quench of 2 cells with the learned potential PET-MAD, 64 runs (165 atoms): 2,406 to 5,073 s each on 4 vCPUs (AMD EPYC, Intel Xeon).", "r²SCAN relaxation, 128 runs (165 atoms): 118 to 1,093 s each on 16 vCPUs (AMD EPYC, Intel Xeon).", "HSE06 single point, 4 runs (165 atoms): 463 to 652 s each on 16 vCPUs (AMD EPYC, Intel Xeon)."]}